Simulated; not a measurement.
{"series": "CH3NHCHCH2*, on the clean faces of conductors", "what_changes": "the face", "about": "These values are gathered from the members' own records, and the series may have further members that aren't given here. A pair of members is compared in the methods that have both. The methods disagree on it if two put it in opposite orders, each by more than any stated margin, and it's otherwise too close to tell if one is within that margin. Signs are counted likewise. A percentage is null where the mean size is within the margin. Agreement between methods doesn't show that they're right.", "quantities": [{"quantity": "the energy of CH3NHCHCH2(g) → CH3NHCHCH2*, in eV", "methods_and_checks": ["Plane-wave PAW DFT. rev-vdW-DF2 made the structures and vibrations, from starts that learned potentials proposed, and r²SCAN+rVV10, optB88-vdW and RPBE are single points on those structures. optB88-vdW is close kin to rev-vdW-DF2, so their agreement shows little, and RPBE has no dispersion, so it binds large fragments too weakly. A star marks what is adsorbed. Each fragment is alone in its cell on a clean face, where a film that grows is crowded and rough. Energies are electronic, with no zero-point energy unless they say so. Against 9 binding energies of H, O and small molecules on Ru, Rh and Ir, derived from measurements, the mean absolute error was 0.33 eV (29% of the mean size) in rev-vdW-DF2, 0.49 (43%) in r²SCAN+rVV10, 0.33 (29%) in optB88-vdW and 0.29 (25%) in RPBE. In rev-vdW-DF2, all of them were too strong. RPBE's error is mostly that of NH₃ and two alkanes, which it binds too weakly or not at all. In rev-vdW-DF2, 7 differences between them of over 0.2 eV (0.61 on average) were 25% off, and 100% had the right sign. So rev-vdW-DF2 missed our pass mark (0.2 eV and 25%, with differences under 50% off and 85% right in sign). Trends between faces are barely tested. No measured case had a halogen, a precursor or a large ligand, or was on Mo or a compound."], "members": [{"member": "Co(0001)", "rev-vdW-DF2": -1.51, "r²SCAN+rVV10": -1.63, "optB88-vdW": -1.41, "RPBE": -0.11}, {"member": "CoSi(100)", "rev-vdW-DF2": -1.81, "r²SCAN+rVV10": -2.03, "optB88-vdW": -1.76, "RPBE": -0.71}, {"member": "Ni(111)", "rev-vdW-DF2": -1.54, "r²SCAN+rVV10": -1.71, "optB88-vdW": -1.52, "RPBE": -0.29}, {"member": "Rh(111)", "rev-vdW-DF2": -1.99, "r²SCAN+rVV10": -2.31, "optB88-vdW": -1.95, "RPBE": -0.71}, {"member": "Ru(0001)", "rev-vdW-DF2": -2.11, "r²SCAN+rVV10": -2.43, "optB88-vdW": -1.97, "RPBE": -0.72}], "agreement": {"margin": 0.05, "all methods but RPBE": {"on_each_member's_sign": {"agree": 5, "disagree": 0}, "on_each_pair's_order": {"agree": 8, "disagree": 0, "too_close_to_tell": 2}}, "all methods": {"on_each_member's_sign": {"agree": 5, "disagree": 0}, "on_each_pair's_order": {"agree": 6, "disagree": 0, "too_close_to_tell": 4}}, "r²SCAN+rVV10 against rev-vdW-DF2": {"on_each_member's_sign": {"agree": 5, "disagree": 0}, "on_each_pair's_order": {"agree": 9, "disagree": 0, "too_close_to_tell": 1}, "mean_difference": -0.23, "mean_absolute_difference_as_percent_of_the_mean_size": 12.8, "mean_absolute_difference_in_changes_between_members_as_percent_of_their_mean_size": 33.3}, "optB88-vdW against rev-vdW-DF2": {"on_each_member's_sign": {"agree": 5, "disagree": 0}, "on_each_pair's_order": {"agree": 8, "disagree": 0, "too_close_to_tell": 2}, "mean_difference": 0.07, "mean_absolute_difference_as_percent_of_the_mean_size": 3.9, "mean_absolute_difference_in_changes_between_members_as_percent_of_their_mean_size": 18.2}, "RPBE against rev-vdW-DF2": {"on_each_member's_sign": {"agree": 5, "disagree": 0}, "on_each_pair's_order": {"agree": 6, "disagree": 0, "too_close_to_tell": 4}, "mean_difference": 1.28, "mean_absolute_difference_as_percent_of_the_mean_size": 71.7, "mean_absolute_difference_in_changes_between_members_as_percent_of_their_mean_size": 44.8}}}]}